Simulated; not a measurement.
{"formula": "LaFeGe2O7", "space_group": "P2_1/c", "property": "infrared spectrum", "method": {"name": "r²SCAN+U (U = 2.5 eV on Fe), from the harmonic vibrations at Γ and the Born charges, with those charges from Berry phases, and with the electronic permittivity in HSE06", "program": "dft", "known_error": "In our tests of r²SCAN on 200 measured infrared and Raman lines of 41 crystals, half of the frequencies were within 1.6% and nine in ten within 7%, soft ones worst, but no intensity was compared with a measurement; none of those tests was on a magnet."}, "notes": ["In our tests HSE06's electronic permittivity was 5% below the measured one in MnO, and 7 to 25% below PBEsol+U's in four oxides.", "By symmetry, the optical modes are 33Ag + 33Bg, seen in Raman spectra alone; and 32Au + 31Bu, seen in infrared spectra alone.", "Only a few kinds of bond are examined in naming a mode's motion, so it may also stretch others.", "The magnetic order has less symmetry than the atoms, and the modes are averaged over its domains, so any splitting that it causes is left out.", "The lines are at their harmonic, transverse frequencies. Stability away from Γ wasn't calculated. Intensities are areas, averaged over directions and for a mole of the formula as it's written. A relative one has the largest as 100, and is null where symmetry forbids the line. Brackets give the direction of the field that is absorbed. Only the main shares of the kinetic energy are given.", "The remaining notes are on the crystal's structure and ground state.", "In our tests on oxides, the gap in r²SCAN with a U missed measured ones by 0.5 eV on average, and was about as often too wide as too narrow.", "r²SCAN+U can choose the wrong magnetic order, or give one to a crystal that really has none."], "values": {"infrared_active_lines": 63, "strongest_line_cm-1": 689, "its_intensity_km_per_mol": 1180, "total_intensity_km_per_mol": 8579, "highest_polar_longitudinal_frequency_cm-1": 879, "lines": [{"frequency_cm-1": 75, "symmetry": "Au (∥ b)", "relative_intensity": 0, "raman_active": false, "kinetic_energy": "La 66%, Ge 18%"}, {"frequency_cm-1": 76, "symmetry": "Ag", "relative_intensity": null, "raman_active": true, "kinetic_energy": "La 29%, Ge 26%, Fe 25%"}, {"frequency_cm-1": 85, "symmetry": "Bu (⊥ b)", "relative_intensity": 0, "raman_active": false, "kinetic_energy": "La 65%, Ge 19%, O 16%"}, {"frequency_cm-1": 88, "symmetry": "Bg", "relative_intensity": null, "raman_active": true, "kinetic_energy": "Ge 37%, O 35%, Fe 28%"}, {"frequency_cm-1": 98, "symmetry": "Ag", "relative_intensity": null, "raman_active": true, "kinetic_energy": "La 55%, Ge 21%"}, {"frequency_cm-1": 101, "symmetry": "Bg", "relative_intensity": null, "raman_active": true, "kinetic_energy": "La 37%, Ge 30%, O 25%"}, {"frequency_cm-1": 105, "symmetry": "Bu (⊥ b)", "relative_intensity": 2, "raman_active": false, "kinetic_energy": "Fe 35%, Ge 30%, La 18%"}, {"frequency_cm-1": 107, "symmetry": "Bg", "relative_intensity": null, "raman_active": true, "kinetic_energy": "La 70%"}, {"frequency_cm-1": 108, "symmetry": "Au (∥ b)", "relative_intensity": 0, "raman_active": false, "kinetic_energy": "O 55%, La 38%"}, {"frequency_cm-1": 111, "symmetry": "Bg", "relative_intensity": null, "raman_active": true, "kinetic_energy": "La 55%, Ge 26%, O 15%"}, {"frequency_cm-1": 115, "symmetry": "Ag", "relative_intensity": null, "raman_active": true, "kinetic_energy": "La 50%, Ge 34%"}, {"frequency_cm-1": 115, "symmetry": "Bg", "relative_intensity": null, "raman_active": true, "kinetic_energy": "Ge 41%, O 26%, Fe 18%"}, {"frequency_cm-1": 116, "symmetry": "Au (∥ b)", "relative_intensity": 0, "raman_active": false, "kinetic_energy": "Ge 32%, O 28%, La 25%"}, {"frequency_cm-1": 119, "symmetry": "Ag", "relative_intensity": null, "raman_active": true, "kinetic_energy": "O 67%, Ge 22%"}, {"frequency_cm-1": 123, "symmetry": "Bu (⊥ b)", "relative_intensity": 4, "raman_active": false, "kinetic_energy": "La 38%, O 32%, Fe 16%"}, {"frequency_cm-1": 123, "symmetry": "Au (∥ b)", "relative_intensity": 0, "raman_active": false, "kinetic_energy": "Ge 57%, O 18%, La 18%"}, {"frequency_cm-1": 127, "symmetry": "Bu (⊥ b)", "relative_intensity": 1, "raman_active": false, "kinetic_energy": "O 73%, Ge 16%"}, {"frequency_cm-1": 128, "symmetry": "Ag", "relative_intensity": null, "raman_active": true, "kinetic_energy": "La 39%, Ge 29%, O 28%"}, {"frequency_cm-1": 131, "symmetry": "Bg", "relative_intensity": null, "raman_active": true, "kinetic_energy": "O 32%, La 29%, Ge 28%"}, {"frequency_cm-1": 137, "symmetry": "Ag", "relative_intensity": null, "raman_active": true, "kinetic_energy": "Ge 37%, La 31%, O 21%"}, {"frequency_cm-1": 145, "symmetry": "Ag", "relative_intensity": null, "raman_active": true, "kinetic_energy": "La 39%, Ge 28%, O 20%"}, {"frequency_cm-1": 148, "symmetry": "Bu (⊥ b)", "relative_intensity": 5, "raman_active": false, "kinetic_energy": "Ge 40%, La 33%, O 22%"}, {"frequency_cm-1": 149, "symmetry": "Bg", "relative_intensity": null, "raman_active": true, "kinetic_energy": "O 67%"}, {"frequency_cm-1": 152, "symmetry": "Au (∥ b)", "relative_intensity": 0, "raman_active": false, "kinetic_energy": "La 36%, O 31%, Ge 28%"}, {"frequency_cm-1": 156, "symmetry": "Bu (⊥ b)", "relative_intensity": 2, "raman_active": false, "kinetic_energy": "O 67%, La 18%"}, {"frequency_cm-1": 159, "symmetry": "Bg", "relative_intensity": null, "raman_active": true, "kinetic_energy": "O 61%, Ge 28%"}, {"frequency_cm-1": 164, "symmetry": "Au (∥ b)", "relative_intensity": 0, "raman_active": false, "kinetic_energy": "O 40%, Fe 37%"}, {"frequency_cm-1": 164, "symmetry": "Ag", "relative_intensity": null, "raman_active": true, "kinetic_energy": "O 70%, Ge 17%"}, {"frequency_cm-1": 166, "symmetry": "Au (∥ b)", "relative_intensity": 0, "raman_active": false, "kinetic_energy": "O 43%, La 29%, Ge 27%"}, {"frequency_cm-1": 174, "symmetry": "Bg", "relative_intensity": null, "raman_active": true, "kinetic_energy": "O 61%, Ge 21%"}, {"frequency_cm-1": 174, "symmetry": "Bu (⊥ b)", "relative_intensity": 0, "raman_active": false, "kinetic_energy": "O 65%, Ge 28%"}, {"frequency_cm-1": 177, "symmetry": "Au (∥ b)", "relative_intensity": 0, "raman_active": false, "kinetic_energy": "O 44%, Ge 30%, Fe 21%"}, {"frequency_cm-1": 177, "symmetry": "Bu (⊥ b)", "relative_intensity": 6, "raman_active": false, "kinetic_energy": "O 54%, Ge 27%"}, {"frequency_cm-1": 186, "symmetry": "Bg", "relative_intensity": null, "raman_active": true, "kinetic_energy": "O 46%, Ge 25%, Fe 15%"}, {"frequency_cm-1": 192, "symmetry": "Ag", "relative_intensity": null, "raman_active": true, "kinetic_energy": "O 54%, Ge 24%, Fe 21%"}, {"frequency_cm-1": 199, "symmetry": "Ag", "relative_intensity": null, "raman_active": true, "kinetic_energy": "O 39%, Ge 32%, Fe 23%"}, {"frequency_cm-1": 202, "symmetry": "Au (∥ b)", "relative_intensity": 2, "raman_active": false, "kinetic_energy": "O 49%, Fe 25%, Ge 22%"}, {"frequency_cm-1": 205, "symmetry": "Bg", "relative_intensity": null, "raman_active": true, "kinetic_energy": "O 59%, Ge 20%"}, {"frequency_cm-1": 206, "symmetry": "Au (∥ b)", "relative_intensity": 0, "raman_active": false, "kinetic_energy": "O 65%, Ge 15%, Fe 15%"}, {"frequency_cm-1": 211, "symmetry": "Ag", "relative_intensity": null, "raman_active": true, "kinetic_energy": "O 59%, Ge 22%"}, {"frequency_cm-1": 226, "symmetry": "Bu (⊥ b)", "relative_intensity": 20, "raman_active": false, "kinetic_energy": "O 47%, Ge 32%, Fe 20%"}, {"frequency_cm-1": 226, "symmetry": "Bu (⊥ b)", "relative_intensity": 7, "raman_active": false, "kinetic_energy": "O 79%, Ge 15%"}, {"frequency_cm-1": 229, "symmetry": "Bg", "relative_intensity": null, "raman_active": true, "kinetic_energy": "O 53%, Ge 24%"}, {"frequency_cm-1": 231, "symmetry": "Ag", "relative_intensity": null, "raman_active": true, "kinetic_energy": "O 60%, Ge 18%, Fe 17%"}, {"frequency_cm-1": 233, "symmetry": "Au (∥ b)", "relative_intensity": 27, "raman_active": false, "kinetic_energy": "O 65%, Fe 22%"}, {"frequency_cm-1": 233, "symmetry": "Bu (⊥ b)", "relative_intensity": 10, "raman_active": false, "kinetic_energy": "Ge 35%, O 33%, La 18%"}, {"frequency_cm-1": 234, "symmetry": "Ag", "relative_intensity": null, "raman_active": true, "kinetic_energy": "O 55%, Ge 23%, Fe 20%"}, {"frequency_cm-1": 248, "symmetry": "Bg", "relative_intensity": null, "raman_active": true, "kinetic_energy": "O 73%"}, {"frequency_cm-1": 255, "symmetry": "Bu (⊥ b)", "relative_intensity": 7, "raman_active": false, "kinetic_energy": "O 59%, Ge 17%"}, {"frequency_cm-1": 256, "symmetry": "Au (∥ b)", "relative_intensity": 0, "raman_active": false, "kinetic_energy": "O 61%, Ge 22%"}, {"frequency_cm-1": 257, "symmetry": "Ag", "relative_intensity": null, "raman_active": true, "kinetic_energy": "O 64%"}, {"frequency_cm-1": 261, "symmetry": "Au (∥ b)", "relative_intensity": 32, "raman_active": false, "kinetic_energy": "O 59%, La 18%, Ge 16%"}, {"frequency_cm-1": 264, "symmetry": "Ag", "relative_intensity": null, "raman_active": true, "kinetic_energy": "O 88%"}, {"frequency_cm-1": 266, "symmetry": "Bg", "relative_intensity": null, "raman_active": true, "kinetic_energy": "O 52%, Fe 23%, Ge 22%"}, {"frequency_cm-1": 274, "symmetry": "Bu (⊥ b)", "relative_intensity": 38, "raman_active": false, "kinetic_energy": "O 71%, Fe 17%"}, {"frequency_cm-1": 275, "symmetry": "Ag", "relative_intensity": null, "raman_active": true, "kinetic_energy": "O 72%"}, {"frequency_cm-1": 276, "symmetry": "Au (∥ b)", "relative_intensity": 0, "raman_active": false, "kinetic_energy": "O 53%, Ge 33%"}, {"frequency_cm-1": 277, "symmetry": "Au (∥ b)", "relative_intensity": 10, "raman_active": false, "kinetic_energy": "O 79%"}, {"frequency_cm-1": 280, "symmetry": "Bg", "relative_intensity": null, "raman_active": true, "kinetic_energy": "O 41%, Ge 33%, Fe 22%"}, {"frequency_cm-1": 293, "symmetry": "Bg", "relative_intensity": null, "raman_active": true, "kinetic_energy": "O 59%, Fe 25%"}, {"frequency_cm-1": 295, "symmetry": "Ag", "relative_intensity": null, "raman_active": true, "kinetic_energy": "O 47%, Ge 26%, Fe 23%"}, {"frequency_cm-1": 295, "symmetry": "Au (∥ b)", "relative_intensity": 1, "raman_active": false, "kinetic_energy": "O 59%, Ge 24%, Fe 15%"}, {"frequency_cm-1": 300, "symmetry": "Bu (⊥ b)", "relative_intensity": 0, "raman_active": false, "kinetic_energy": "O 52%, Fe 29%, Ge 17%"}, {"frequency_cm-1": 302, "symmetry": "Au (∥ b)", "relative_intensity": 2, "raman_active": false, "kinetic_energy": "O 76%, Ge 18%"}, {"frequency_cm-1": 314, "symmetry": "Ag", "relative_intensity": null, "raman_active": true, "kinetic_energy": "O 53%, Ge 33%"}, {"frequency_cm-1": 318, "symmetry": "Bg", "relative_intensity": null, "raman_active": true, "kinetic_energy": "O 57%, Ge 25%, Fe 16%"}, {"frequency_cm-1": 319, "symmetry": "Bu (⊥ b)", "relative_intensity": 8, "raman_active": false, "kinetic_energy": "Fe 36%, O 34%, Ge 28%"}, {"frequency_cm-1": 336, "symmetry": "Bu (⊥ b)", "relative_intensity": 10, "raman_active": false, "kinetic_energy": "O 68%, Ge 26%"}, {"frequency_cm-1": 338, "symmetry": "Ag", "relative_intensity": null, "raman_active": true, "kinetic_energy": "O 75%"}, {"frequency_cm-1": 339, "symmetry": "Au (∥ b)", "relative_intensity": 7, "raman_active": false, "kinetic_energy": "O 61%, Ge 25%"}, {"frequency_cm-1": 348, "symmetry": "Bg", "relative_intensity": null, "raman_active": true, "kinetic_energy": "O 51%, Fe 29%, Ge 20%"}, {"frequency_cm-1": 355, "symmetry": "Bu (⊥ b)", "relative_intensity": 11, "raman_active": false, "kinetic_energy": "O 64%, Fe 19%, Ge 16%"}, {"frequency_cm-1": 361, "symmetry": "Bu (⊥ b)", "relative_intensity": 13, "raman_active": false, "kinetic_energy": "O 79%"}, {"frequency_cm-1": 370, "symmetry": "Bg", "relative_intensity": null, "raman_active": true, "kinetic_energy": "O 76%, Ge 18%"}, {"frequency_cm-1": 375, "symmetry": "Bg", "relative_intensity": null, "raman_active": true, "kinetic_energy": "O 79%"}, {"frequency_cm-1": 378, "symmetry": "Bu (⊥ b)", "relative_intensity": 8, "raman_active": false, "kinetic_energy": "O 87%"}, {"frequency_cm-1": 378, "symmetry": "Ag", "relative_intensity": null, "raman_active": true, "kinetic_energy": "O 90%"}, {"frequency_cm-1": 380, "symmetry": "Au (∥ b)", "relative_intensity": 19, "raman_active": false, "kinetic_energy": "O 78%"}, {"frequency_cm-1": 397, "symmetry": "Bg", "relative_intensity": null, "raman_active": true, "kinetic_energy": "O 83%"}, {"frequency_cm-1": 403, "symmetry": "Au (∥ b)", "relative_intensity": 0, "raman_active": false, "kinetic_energy": "O 72%"}, {"frequency_cm-1": 408, "symmetry": "Ag", "relative_intensity": null, "raman_active": true, "kinetic_energy": "O 90%"}, {"frequency_cm-1": 414, "symmetry": "Au (∥ b)", "relative_intensity": 2, "raman_active": false, "kinetic_energy": "O 86%"}, {"frequency_cm-1": 422, "symmetry": "Bg", "relative_intensity": null, "raman_active": true, "kinetic_energy": "O 83%"}, {"frequency_cm-1": 425, "symmetry": "Ag", "relative_intensity": null, "raman_active": true, "kinetic_energy": "O 78%"}, {"frequency_cm-1": 428, "symmetry": "Bu (⊥ b)", "relative_intensity": 2, "raman_active": false, "kinetic_energy": "O 80%, Ge 16%"}, {"frequency_cm-1": 440, "symmetry": "Bg", "relative_intensity": null, "raman_active": true, "kinetic_energy": "O 90%"}, {"frequency_cm-1": 441, "symmetry": "Ag", "relative_intensity": null, "raman_active": true, "kinetic_energy": "O 61%, Ge 24%"}, {"frequency_cm-1": 445, "symmetry": "Au (∥ b)", "relative_intensity": 20, "raman_active": false, "kinetic_energy": "O 79%"}, {"frequency_cm-1": 447, "symmetry": "Bu (⊥ b)", "relative_intensity": 2, "raman_active": false, "kinetic_energy": "O 93%"}, {"frequency_cm-1": 469, "symmetry": "Au (∥ b)", "relative_intensity": 2, "raman_active": false, "kinetic_energy": "O 65%, Fe 17%, Ge 17%"}, {"frequency_cm-1": 470, "symmetry": "Bg", "relative_intensity": null, "raman_active": true, "kinetic_energy": "O 91%"}, {"frequency_cm-1": 472, "symmetry": "Bu (⊥ b)", "relative_intensity": 56, "raman_active": false, "kinetic_energy": "O 65%, Fe 21%"}, {"frequency_cm-1": 476, "symmetry": "Bu (⊥ b)", "relative_intensity": 3, "raman_active": false, "kinetic_energy": "O 85%"}, {"frequency_cm-1": 477, "symmetry": "Ag", "relative_intensity": null, "raman_active": true, "kinetic_energy": "O 67%, Fe 22%"}, {"frequency_cm-1": 494, "symmetry": "Ag", "relative_intensity": null, "raman_active": true, "kinetic_energy": "O 93%"}, {"frequency_cm-1": 495, "symmetry": "Au (∥ b)", "relative_intensity": 2, "raman_active": false, "kinetic_energy": "O 88%"}, {"frequency_cm-1": 509, "symmetry": "Bg", "relative_intensity": null, "raman_active": true, "kinetic_energy": "O 79%"}, {"frequency_cm-1": 544, "symmetry": "Ag", "relative_intensity": null, "raman_active": true, "kinetic_energy": "O 75%, Ge 24%"}, {"frequency_cm-1": 550, "symmetry": "Bg", "relative_intensity": null, "raman_active": true, "kinetic_energy": "O 72%, Ge 23%"}, {"frequency_cm-1": 555, "symmetry": "Au (∥ b)", "relative_intensity": 27, "raman_active": false, "kinetic_energy": "O 82%"}, {"frequency_cm-1": 557, "symmetry": "Bu (⊥ b)", "relative_intensity": 1, "raman_active": false, "kinetic_energy": "O 81%, Ge 18%"}, {"frequency_cm-1": 689, "symmetry": "Bu (⊥ b)", "relative_intensity": 100, "raman_active": false, "kinetic_energy": "O 87%", "motion": "stretches Ge–O"}, {"frequency_cm-1": 689, "symmetry": "Ag", "relative_intensity": null, "raman_active": true, "kinetic_energy": "O 89%", "motion": "stretches Ge–O"}, {"frequency_cm-1": 690, "symmetry": "Bg", "relative_intensity": null, "raman_active": true, "kinetic_energy": "O 88%", "motion": "stretches Ge–O"}, {"frequency_cm-1": 695, "symmetry": "Au (∥ b)", "relative_intensity": 45, "raman_active": false, "kinetic_energy": "O 86%", "motion": "stretches Ge–O"}, {"frequency_cm-1": 703, "symmetry": "Ag", "relative_intensity": null, "raman_active": true, "kinetic_energy": "O 84%, Ge 16%", "motion": "stretches Ge–O"}, {"frequency_cm-1": 704, "symmetry": "Bu (⊥ b)", "relative_intensity": 80, "raman_active": false, "kinetic_energy": "O 88%", "motion": "stretches Ge–O"}, {"frequency_cm-1": 722, "symmetry": "Bg", "relative_intensity": null, "raman_active": true, "kinetic_energy": "O 85%", "motion": "stretches Ge–O"}, {"frequency_cm-1": 723, "symmetry": "Au (∥ b)", "relative_intensity": 6, "raman_active": false, "kinetic_energy": "O 86%", "motion": "stretches Ge–O"}, {"frequency_cm-1": 728, "symmetry": "Ag", "relative_intensity": null, "raman_active": true, "kinetic_energy": "O 85%", "motion": "stretches Ge–O"}, {"frequency_cm-1": 729, "symmetry": "Au (∥ b)", "relative_intensity": 40, "raman_active": false, "kinetic_energy": "O 84%, Ge 15%", "motion": "stretches Ge–O"}, {"frequency_cm-1": 739, "symmetry": "Bu (⊥ b)", "relative_intensity": 3, "raman_active": false, "kinetic_energy": "O 86%", "motion": "stretches Ge–O"}, {"frequency_cm-1": 751, "symmetry": "Ag", "relative_intensity": null, "raman_active": true, "kinetic_energy": "O 89%", "motion": "stretches Ge–O"}, {"frequency_cm-1": 757, "symmetry": "Bg", "relative_intensity": null, "raman_active": true, "kinetic_energy": "O 86%", "motion": "stretches Ge–O"}, {"frequency_cm-1": 772, "symmetry": "Bg", "relative_intensity": null, "raman_active": true, "kinetic_energy": "O 92%", "motion": "stretches Ge–O"}, {"frequency_cm-1": 782, "symmetry": "Bu (⊥ b)", "relative_intensity": 5, "raman_active": false, "kinetic_energy": "O 87%", "motion": "stretches Ge–O"}, {"frequency_cm-1": 783, "symmetry": "Au (∥ b)", "relative_intensity": 2, "raman_active": false, "kinetic_energy": "O 93%", "motion": "stretches Ge–O"}, {"frequency_cm-1": 810, "symmetry": "Au (∥ b)", "relative_intensity": 2, "raman_active": false, "kinetic_energy": "O 89%", "motion": "stretches Ge–O"}, {"frequency_cm-1": 810, "symmetry": "Bu (⊥ b)", "relative_intensity": 20, "raman_active": false, "kinetic_energy": "O 95%", "motion": "stretches Ge–O"}, {"frequency_cm-1": 819, "symmetry": "Ag", "relative_intensity": null, "raman_active": true, "kinetic_energy": "O 97%", "motion": "stretches Ge–O"}, {"frequency_cm-1": 822, "symmetry": "Bg", "relative_intensity": null, "raman_active": true, "kinetic_energy": "O 92%", "motion": "stretches Ge–O"}, {"frequency_cm-1": 826, "symmetry": "Au (∥ b)", "relative_intensity": 21, "raman_active": false, "kinetic_energy": "O 88%", "motion": "stretches Ge–O"}, {"frequency_cm-1": 832, "symmetry": "Bu (⊥ b)", "relative_intensity": 25, "raman_active": false, "kinetic_energy": "O 89%", "motion": "stretches Ge–O"}, {"frequency_cm-1": 841, "symmetry": "Ag", "relative_intensity": null, "raman_active": true, "kinetic_energy": "O 86%", "motion": "stretches Ge–O"}, {"frequency_cm-1": 852, "symmetry": "Bg", "relative_intensity": null, "raman_active": true, "kinetic_energy": "O 88%", "motion": "stretches Ge–O"}, {"frequency_cm-1": 857, "symmetry": "Au (∥ b)", "relative_intensity": 2, "raman_active": false, "kinetic_energy": "O 98%", "motion": "stretches Ge–O"}, {"frequency_cm-1": 859, "symmetry": "Ag", "relative_intensity": null, "raman_active": true, "kinetic_energy": "O 97%", "motion": "stretches Ge–O"}, {"frequency_cm-1": 863, "symmetry": "Bu (⊥ b)", "relative_intensity": 0, "raman_active": false, "kinetic_energy": "O 94%", "motion": "stretches Ge–O"}, {"frequency_cm-1": 873, "symmetry": "Bg", "relative_intensity": null, "raman_active": true, "kinetic_energy": "O 93%", "motion": "stretches Ge–O"}]}, "structure": {"cell": {"a": 7.335, "b": 6.677, "c": 13.113, "beta": 117.28}, "sites": [["La", "4e", 0.239, 0.1467, 0.4764], ["Fe", "4e", 0.2135, 0.1041, 0.7325], ["Ge", "4e", 0.214, 0.6569, 0.4588], ["Ge", "4e", 0.2961, 0.5914, 0.7187], ["O", "4e", 0.0086, 0.6701, 0.9206], ["O", "4e", 0.1556, 0.6856, 0.1863], ["O", "4e", 0.2055, 0.0455, 0.873], ["O", "4e", 0.2195, 0.1048, 0.2786], ["O", "4e", 0.2504, 0.5061, 0.5784], ["O", "4e", 0.4094, 0.6788, 0.9837], ["O", "4e", 0.4385, 0.1275, 0.6985]], "relaxed_in": "r²SCAN+U (U = 2.5 eV on Fe)", "starting_structure": "a calculated one from the Materials Project"}, "ground_state": {"method": "r²SCAN+U", "program": "dft", "energy_above_hull_meV_per_atom": 3, "magnetic_order": "antiferromagnetic"}, "notes_on_the_results": {"notes": ["The Born charges, as means over directions and each element's atoms, are 4.20 for La, 3.47 for Fe, 3.62 for Ge and −2.13 for O. A line's dipole needn't follow from the mean Born charges, since their principal values run from 2.82 to 4.10 for Fe and from −3.23 to −1.09 for O."]}, "run_times": {"this_property": ["r²SCAN+U finite-difference Γ-point phonons with their ground state (88 atoms, 18 k-points, spin-polarised): 5.3 h on 16 vCPUs (AMD EPYC).", "r²SCAN+U single point with Berry-phase polarisation, 133 runs (88 atoms, 3×3×3 k-mesh, spin-polarised): 90 s to 4.8 min each on 16 vCPUs, summing to 6.4 h.", "HSE06 single point (88 atoms, 4 k-points, spin-polarised): 2.7 min on 16 vCPUs (AMD EPYC).", "HSE06 DFPT permittivity and Born charges with their ground state (88 atoms, 4 k-points, further k-points of its own for the field's response, spin-polarised): 33 min on 32 vCPUs (AMD EPYC).", "Together these used 205 vCPU-hours."]}}